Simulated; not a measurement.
{"formula": "Cs2Ac2PaSe6", "space_group": "C2/m", "property": "relaxed structure and formation energy", "method": {"name": "r²SCAN+rVV10", "program": "dft", "known_error": "On compounds of Pa to Cm in our tests, with or without rVV10, it missed over 50 measured formation enthalpies by 0.07 to 0.08 eV per atom and 147 volumes by 2.2% on average."}, "notes": ["A learned potential took the relaxation's first steps, and DFT finished it. No distortion of lower symmetry was looked for, except any that an order of spins or orbitals brings, so the crystal may be unstable against one.", "The values with spin–orbit coupling rest on a further run, with no atom moved and the spins started along c. All the others leave it out. With Pa to Cm we haven't tested the coupling's effect on the formation energy against measurement, and it can differ much between functionals and between programs.", "The hull is built from a list of measured and predicted phases of these elements, in the same method. Most of those were relaxed by a learned potential and then loosely by DFT, which in a few left the potential's cell as it was.", "In our tests the cohesive energies of Th to Cm missed by up to 1 eV per atom.", "A label such as Se1 counts that element's sites, in the structure's order.", "The formation energy is relative to bcc Cs, fcc Ac, tetragonal Pa and trigonal Se.", "Our list of phases has no other structure of this formula, so none was compared.", "Few compounds of Pa have been made, so a missing competing phase is likelier than usual.", "A partly filled 5f shell has several states in r²SCAN, and a calculation can end in one that is up to 0.1 eV per atom above the lowest, with another gap and another ranking of the magnetic orders.", "The moments on protactinium are the spins alone, without the orbital moment, which opposes the spin and is usually as large or larger. The real moments on protactinium, and their order, may be quite different, or they may vanish.", "Actinium and protactinium have no stable isotopes, so this crystal is radioactive.", "With spin–orbit coupling a gap in r²SCAN+rVV10 is usually too narrow, so it needn't be nearer the real one than the gap without.", "r²SCAN+rVV10 can choose the wrong magnetic order, or give one to a crystal that really has none."], "caution": "Some of these results are doubtful; see the notes after them.", "values": {"formation_energy_eV_per_atom": -1.957, "energy_above_hull_meV_per_atom": 43, "cohesive_energy_eV_per_atom": 4.89, "band_gap_eV": 0.94, "gap_is_direct": false, "least_direct_gap_eV": 0.96, "density_g_per_cm3": 5.43, "volume_Å3_per_atom": 39.58, "magnetic_order": "ferromagnetic", "kind_of_order_is_decided_in_this_method": false, "net_moment_μB_per_formula_unit": 1.0, "formation_energy_with_spin_orbit_eV_per_atom": -1.955, "band_gap_with_spin_orbit_eV": 0.77, "dimensions_of_bonding": 3, "is_polar": false, "nearest_neighbours_Å": {"Pa–Se": 2.88, "Ac–Se": 3.1, "Cs–Se": 3.63}, "neighbours": {"Cs": "6 Se (2 at 3.63, 2 at 3.64 and 2 at 3.73 Å)", "Ac": "6 Se (2 at 3.10, 2 at 3.11 and 2 at 3.12 Å) [AcSe₆ octahedron, angles 80 to 97°]", "Pa": "6 Se (2 at 2.88 and 4 at 2.89 Å) [PaSe₆ octahedron]", "Se1": "1 Pa at 2.88 Å, 2 Ac at 3.11 Å and 2 Cs at 3.63 Å", "Se2": "1 Pa at 2.89 Å, 2 Ac at 3.10 and 3.12 Å and 2 Cs at 3.64 and 3.73 Å"}, "lowest_mixture_of_other_formulas": [{"formula": "CsAcSe2", "space_group": "R-3m", "share_of_atoms": 0.485, "formation_energy_eV_per_atom": -2.103, "structure_is_from": "Alexandria"}, {"formula": "Cs2Pa2Se5", "space_group": "Cmce", "share_of_atoms": 0.273, "formation_energy_eV_per_atom": -1.666, "structure_is_from": "Alexandria"}, {"formula": "Ac2PaSe5", "space_group": "Pnma", "share_of_atoms": 0.242, "formation_energy_eV_per_atom": -2.171, "structure_is_from": "Alexandria"}], "energy_above_that_mixture_meV_per_atom": 43}, "structure": {"cell": {"a": 7.766, "b": 13.306, "c": 8.828, "beta": 107.32}, "sites": [["Cs", "4g", 0, 0.1715, 0], ["Ac", "4h", 0, 0.3343, 0.5], ["Pa", "2c", 0, 0, 0.5], ["Se", "4i", 0.2434, 0, 0.3094], ["Se", "8j", 0.2204, 0.1566, 0.6903]], "relaxed_in": "r²SCAN+rVV10", "before_relaxation": {"source": "a calculated one from the Alexandria database", "space_group": "C2/m", "cell": {"a": 7.824, "b": 13.391, "c": 8.961, "beta": 107.05}, "sites": [["Cs", "4g", 0, 0.1702, 0], ["Ac", "4h", 0, 0.3342, 0.5], ["Pa", "2c", 0, 0, 0.5], ["Se", "4i", 0.2439, 0, 0.313], ["Se", "8j", 0.2183, 0.1565, 0.6867]]}}, "notes_on_the_results": {"notes": ["Through its 6 Se, Ac shares edges with 3 Ac and 3 Pa. Through its 6 Se, Pa shares edges with 6 Ac. That count leaves out Cs.", "The magnetic order is undecided, since the lowest states are too close to rank with confidence. The spins lie 7.7 Å or more apart and hardly couple, so they would be paramagnetic at all but the lowest temperatures.", "The band gap is indirect, from Γ to the zone-boundary point k = (0.5, 0.5, −0.5). Both edges of the gap belong to the majority spin. The least direct gap within one spin lies at the zone-boundary point k = (0.5, 0.5, −0.5). r²SCAN puts the filled 5f levels of protactinium too high and the empty ones too low, so the real gap may be much wider than r²SCAN's. Here k is in the reciprocal axes of the conventional cell."]}, "run_times": {"relaxation_and_ground_state": ["The learned potential PET-MAD, first guess at the structure, which DFT may not use (11 atoms): 11 s on 4 vCPUs (AMD EPYC).", "r²SCAN+rVV10 single point, 2 runs (11 atoms): 44 s (48 k-points, light settings) and 2.5 min (3×3×3 k-mesh, spin-polarised) on 4 vCPUs (Intel Xeon).", "r²SCAN+rVV10 single point, 9 runs (spin-polarised): from 23 s (22 atoms, 24 k-points, light settings) to 2.3 min (22 atoms, 32 k-points, light settings) on 16 vCPUs, summing to 8.2 min.", "r²SCAN+rVV10 relaxation, 3 runs (spin-polarised): from 80 s (22 atoms, 50 k-points, 2 steps) to 2.9 min (11 atoms, 48 k-points, 9 steps) on 16 vCPUs, summing to 6.7 min.", "r²SCAN+rVV10 single point with band energies, 3 runs (11 atoms, spin-polarised): from 22 s (30 k-points, bands at 13 k-points) to 2.9 min (100 k-points, bands at 120 k-points) on 16 vCPUs, summing to 4.7 min.", "r²SCAN+rVV10+SOC single point with band energies, 2 runs (11 atoms, 30 k-points): 1.9 min (bands at 13 k-points) and 9.7 min (with a search for the band edges over many further k-points) on 16 vCPUs (AMD EPYC).", "Together these used 8.5 vCPU-hours."]}}